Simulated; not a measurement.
{"formula": "C2H9NO6P2", "space_group": "P-1", "property": "quasiparticle band gap", "method": {"name": "G₀W₀ from r²SCAN, without phonons or spin–orbit coupling", "program": "dft", "known_error": "In our tests on 11 crystals to which it gave over 7 eV, G₀W₀ from r²SCAN missed the measured band gap by 0.45 eV on average and by up to 0.9, and was too wide in all five oxides and too narrow in three of four fluorides."}, "notes": ["Excitons absorb light below this gap: by some tens of meV in a covalent semiconductor, by up to several tenths of an eV in an oxide, and by 1 to 4 eV where molecular ions or separate groups, such as NO₂⁻ or VO₄³⁻, hold them.", "The DFT code gives the quasiparticle levels, and our own scripts extrapolate them in plane waves and k-points and interpolate them onto a denser mesh of k-points.", "Coordinates of k are in the reciprocal axes of the conventional cell."], "values": {"band_gap_eV": 9.2, "gap_type": "indirect, but nearly direct", "valence_top_at": "zone-boundary point k = (0, 0.5, 0.5)", "conduction_bottom_at": "Γ", "least_direct_gap_eV": 9.28, "least_direct_gap_at": "Γ", "numerical_error_eV": 0.1, "quasiparticle_weight_at_valence_top": 0.82, "quasiparticle_weight_at_conduction_bottom": 0.87, "gap_between_the_same_states_in_r²SCAN_eV": 6.45, "gap_between_the_same_states_with_bare_exchange_eV": 15.5}, "structure": {"cell": {"a": 5.51, "b": 5.865, "c": 11.196, "alpha": 83.16, "beta": 82.23, "gamma": 76.93}, "sites": [["C", "2i", 0.1104, 0.8265, 0.6396], ["C", "2i", 0.2004, 0.6448, 0.7425], ["H", "1a", 0, 0, 0], ["H", "1e", 0.5, 0.5, 0], ["H", "2i", 0.0352, 0.3953, 0.8621], ["H", "2i", 0.0524, 0.0443, 0.3267], ["H", "2i", 0.0585, 0.7421, 0.5678], ["H", "2i", 0.0633, 0.5517, 0.2752], ["H", "2i", 0.1695, 0.3561, 0.1774], ["H", "2i", 0.2585, 0.9181, 0.6023], ["H", "2i", 0.338, 0.3536, 0.5138], ["H", "2i", 0.4543, 0.9288, 0.1956], ["P", "2i", 0.2852, 0.7785, 0.8684], ["P", "2i", 0.4631, 0.4199, 0.6812], ["O", "2i", 0.075, 0.9924, 0.8942], ["O", "2i", 0.2933, 0.5894, 0.9749], ["O", "2i", 0.3391, 0.2846, 0.6029], ["O", "2i", 0.3368, 0.4668, 0.3889], ["O", "2i", 0.4427, 0.7457, 0.2108], ["O", "2i", 0.4624, 0.1579, 0.1742], ["N", "2i", 0.0091, 0.4772, 0.2073]], "relaxed_in": "r²SCAN+rVV10", "starting_structure": "a measured one from the Crystallography Open Database"}, "ground_state": {"method": "r²SCAN+rVV10", "program": "dft", "energy_above_hull_meV_per_atom": 76, "band_gap_eV": 6.35, "magnetic_order": "none"}, "notes_on_the_results": {"notes": ["G₀W₀ starts from r²SCAN without rVV10, whose gap on this structure is 6.45 eV.", "On 18 k-points, with the screening and the empty bands cut off at 100 eV, G₀W₀'s gap is an unconverged 8.62 eV. Extrapolating the mesh, from 9 and 18 points, changes that by −0.01 eV. Extrapolating the basis, by runs with harder PAW files and cutoffs of up to 260 eV on a coarser mesh, and by a remainder that is fitted to higher cutoffs in small cells, changes it by +0.59 eV. An edge lies between the mesh's points, where the correction is interpolated. The numerical error is about ±0.10 eV, mostly from the basis.", "Leaving out phonons usually makes so wide a gap wider than the real one, but G₀W₀ itself can fall short here, and the two errors then partly cancel: against measured gaps with the phonons' narrowing removed, G₀W₀ from r²SCAN was 0.3 eV too narrow in MgO and 0.9 in LiF."]}, "run_times": {"this_property": ["G₀W₀@r²SCAN quasiparticle energies with their ground state, 3 runs (40 atoms): from 14 s (9 k-points, 858 bands, 100 eV screening cutoff) to 79 s (4 k-points, 1,742 bands, 165 eV screening cutoff) on 16 vCPUs (Intel Xeon), summing to 2.4 min.", "G₀W₀@r²SCAN quasiparticle energies with their ground state, 2 runs (40 atoms, 4 k-points): 63 s (858 bands, 100 eV screening cutoff) and 98 s (918 bands, 105 eV screening cutoff) on 4 vCPUs (Intel Xeon).", "G₀W₀@r²SCAN quasiparticle energies with their ground state (40 atoms, 4 k-points, 3,379 bands, 260 eV screening cutoff): 95 s on 60 vCPUs (Intel Xeon).", "r²SCAN+rVV10 single point with band energies (40 atoms, 32 k-points, bands at 11 k-points): 9 s on 16 vCPUs (Intel Xeon).", "Together these used 2.4 vCPU-hours."]}}